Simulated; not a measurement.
{"formula": "Ni2Nb9S6", "space_group": "P-62m", "property": "relaxed structure and formation energy", "method": {"name": "r²SCAN", "program": "dft", "known_error": "On compounds other than oxides and halides in our tests, it missed measured formation enthalpies by 0.06 eV per atom and volumes by 1.6% on average. Its competing phases and elements may have used any of our builds. Put on one zero, their energies agreed within 0.13 meV per atom in nine of ten, but about one magnetic run in fifty ended in another state."}, "notes": ["A learned potential took the relaxation's first steps, and DFT finished it. No distortion of lower symmetry was looked for, except any that an order of spins or orbitals brings, so the crystal may be unstable against one.", "The hull is built from a list of measured and predicted phases of these elements, in the same method. Most of those were relaxed by a learned potential and then loosely by DFT, which in a few left the potential's cell as it was.", "In our tests the cohesive energies of 22 transition metals missed by 0.4 eV per atom on average, and a compound carries its elements' errors in proportion.", "The states at the Fermi level are averaged over about 0.1 eV.", "A label such as Nb1 counts that element's sites, in the structure's order.", "The formation energy is relative to ferromagnetic fcc Ni, bcc Nb and orthorhombic S₈.", "Our list of phases has no other structure of this formula, so none was compared."], "values": {"formation_energy_eV_per_atom": -0.893, "energy_above_hull_meV_per_atom": 0, "cohesive_energy_eV_per_atom": 5.89, "band_gap_eV": 0.0, "states_at_fermi_level_per_eV_per_atom": 0.39, "unenhanced_sommerfeld_coefficient_mJ_per_K2_per_mol_of_atoms": 0.91, "density_g_per_cm3": 6.17, "volume_Å3_per_atom": 18.14, "magnetic_order": "none", "dimensions_of_bonding": 3, "is_polar": false, "nearest_neighbours_Å": {"Nb–S": 2.39, "Ni–Nb": 2.52}, "neighbours": {"Ni": "9 Nb (6 at 2.52 and 3 at 2.99 Å)", "Nb1": "3 S (2 at 2.50 and 1 at 2.52 Å), 2 Ni at 2.99 Å and 10 Nb (4 at 3.09, 4 at 3.15 and 2 at 3.40 Å)", "Nb2": "3 S (1 at 2.39 and 2 at 2.52 Å), 2 Ni at 2.52 Å and 9 Nb at 3.09 to 3.50 Å", "S1": "5 Nb at 2.52 Å", "S2": "4 Nb (2 at 2.39 and 2 at 2.50 Å)"}, "shortest_distances_of_other_pairs_Å": {"Ni–Ni": 3.4}, "lowest_mixture_of_other_formulas": [{"formula": "Nb3S4", "space_group": "P6_3/m", "share_of_atoms": 0.509, "formation_energy_eV_per_atom": -1.303, "structure_is_from": "the Materials Project"}, {"formula": "Nb7Ni6", "space_group": "R-3m", "share_of_atoms": 0.255, "formation_energy_eV_per_atom": -0.21, "structure_is_from": "the Materials Project"}, {"formula": "Nb14S5", "space_group": "Pnma", "share_of_atoms": 0.236, "formation_energy_eV_per_atom": -0.649, "structure_is_from": "the Materials Project"}], "energy_above_that_mixture_meV_per_atom": -23}, "structure": {"cell": {"a": 10.236, "c": 3.399}, "sites": [["Ni", "2c", "1/3", "2/3", 0], ["Nb", "3f", 0.4532, 0, 0], ["Nb", "6k", 0.1974, 0.7377, 0.5], ["S", "3f", 0.6991, 0, 0], ["S", "3g", 0.2738, 0, 0.5]], "relaxed_in": "r²SCAN", "before_relaxation": {"source": "a calculated one from the Open Quantum Materials Database", "space_group": "P-62m", "cell": {"a": 10.269, "c": 3.403}, "sites": [["Ni", "2c", "1/3", "2/3", 0], ["Nb", "3f", 0.4536, 0, 0], ["Nb", "6k", 0.1962, 0.7375, 0.5], ["S", "3f", 0.7011, 0, 0], ["S", "3g", 0.2737, 0, 0.5]]}}, "notes_on_the_results": {"notes": ["Through its 3 S, Nb1 shares corners with 10 Nb (Nb–S–Nb 76 to 86°). Through its 3 S, Nb2 shares an edge with 1 Nb, and corners with 9 Nb (Nb–S–Nb 76 to 153°). That count leaves out Ni.", "The relaxed crystal is itself among the listed phases, one built by analogy with a form of Ni₂Ta₉S₆.", "Weak moments appear on a coarse mesh of k-points, but not on the finest."]}, "run_times": {"relaxation_and_ground_state": ["The learned potential PET-OMat, first guess at the structure, which DFT may not use (17 atoms): 11 s on 4 vCPUs (Intel Xeon).", "r²SCAN single point, 5 runs (17 atoms): from 20 s (176 k-points, light settings) to 43 s (176 k-points, spin-polarised, light settings) on 4 vCPUs (AMD EPYC), summing to 2.8 min.", "r²SCAN single point, 7 runs (spin-polarised): from 12 s (17 atoms, 176 k-points, light settings) to 56 s (34 atoms, 88 k-points, light settings) on 16 vCPUs (AMD EPYC), summing to 3.5 min.", "r²SCAN relaxation (17 atoms, 176 k-points, spin-polarised, 6 steps): 45 s on 16 vCPUs (AMD EPYC).", "r²SCAN single point with band energies (17 atoms, 192 k-points, bands at 104 k-points): 26 s on 16 vCPUs (AMD EPYC).", "Together these used 86 vCPU-minutes."]}}